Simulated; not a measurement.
{"material": "amorphous Zn₆₅Ga₂₀Ge₁₅ oxide", "nominal_atomic_percent": {"Ga": 8.89, "Ge": 6.67, "O": 55.56, "Zn": 28.89}, "how_its_cells_were_made": "The learned potential PET-MAD-S 1.6 cooled 6 melts of about 99 atoms (starting temperature 2800 to 3300 K) at 63 to 72 K/ps, with its pressure corrected to DFT's, to 45% of their starting temperature, and then to 300 K in a few ps. VASP, in r²SCAN+rVV10 without spin, then relaxed each glass's atoms and volume at 0 K. Springs kept the hot anions from pairing. So fast a quench leaves more disorder than a real glass has, and the composition may really crystallise or unmix.", "cell": "Number 4 of 6. One cell's values scatter about the glass's.", "atoms_in_the_cell": {"Ga": 10, "Ge": 6, "O": 56, "Zn": 29}, "structure": {"method": "A learned potential's quench, last relaxed in r²SCAN+rVV10 by our DFT code.", "cubic_cell_side_angstrom": 10.724, "positions_angstrom": {"Ga": [[5.91, 6.74, 4.27], [2.22, 1.59, 7.02], [2.38, 7.08, 2.59], [0.03, 2.86, 1.29], [6.89, 8.92, 2.66], [3.25, 4.71, 0.38], [0.45, 4.05, 6.03], [0.55, 6.62, 8.24], [1.54, 9.67, 8.1], [5.63, 9.72, 5.83]], "Ge": [[6.04, 2.05, 7.72], [9.07, 0.65, 2.93], [10.27, 8.51, 3.32], [8.18, 10.34, 7.82], [4.19, 1.03, 3.86], [9.0, 5.83, 4.59]], "O": [[1.75, 10.56, 6.45], [3.52, 2.87, 6.92], [5.25, 0.54, 7.45], [3.31, 8.04, 1.29], [4.77, 5.47, 4.79], [7.33, 4.69, 0.63], [3.12, 8.94, 9.01], [2.5, 5.34, 1.97], [4.7, 0.7, 2.23], [7.75, 1.35, 7.98], [8.99, 6.93, 0.04], [10.48, 1.97, 10.35], [2.69, 7.5, 4.3], [2.31, 0.1, 0.84], [10.38, 10.32, 2.38], [9.05, 3.85, 8.77], [2.19, 0.82, 8.72], [0.21, 9.45, 4.68], [6.54, 3.05, 6.3], [3.77, 2.69, 4.11], [6.68, 2.88, 3.32], [7.48, 6.41, 5.31], [1.14, 6.68, 9.96], [4.52, 5.86, 10.32], [2.22, 3.82, 9.86], [7.52, 10.71, 2.45], [8.07, 9.76, 9.46], [4.14, 8.89, 6.35], [7.18, 9.23, 6.84], [0.61, 7.65, 2.16], [10.17, 7.12, 4.71], [6.26, 6.81, 2.46], [8.62, 8.19, 2.8], [9.38, 4.5, 5.71], [6.04, 8.95, 1.0], [5.67, 3.33, 8.84], [6.0, 8.63, 4.29], [4.3, 3.28, 0.94], [0.84, 4.87, 7.68], [4.82, 0.33, 10.41], [8.92, 0.93, 4.67], [10.4, 4.46, 0.57], [2.78, 0.0, 3.95], [8.94, 5.29, 2.96], [1.43, 2.39, 2.31], [9.57, 7.36, 7.86], [0.48, 9.42, 9.65], [3.75, 5.8, 7.41], [5.59, 0.6, 4.87], [9.79, 10.17, 7.19], [0.61, 2.26, 6.35], [1.65, 4.71, 4.85], [9.27, 2.24, 2.23], [1.4, 7.92, 7.2], [7.11, 5.8, 8.16], [7.15, 1.73, 0.16]], "Zn": [[7.97, 6.45, 1.62], [3.0, 5.98, 5.45], [10.57, 0.53, 5.71], [6.67, 10.51, 10.6], [2.52, 9.21, 5.17], [5.13, 7.15, 0.86], [7.94, 3.78, 2.25], [7.7, 7.3, 7.13], [6.0, 3.43, 0.06], [3.55, 7.65, 7.68], [8.31, 5.36, 9.79], [0.27, 3.86, 9.45], [2.03, 8.32, 10.54], [3.53, 1.62, 0.57], [6.38, 1.59, 1.95], [4.13, 9.83, 1.13], [0.02, 6.29, 0.82], [2.82, 4.24, 8.11], [1.49, 0.43, 2.57], [7.23, 1.89, 4.83], [8.01, 4.28, 7.17], [5.3, 5.37, 8.59], [4.02, 10.65, 8.78], [8.61, 2.24, 9.79], [9.51, 8.44, 9.71], [4.77, 3.67, 5.44], [0.93, 0.52, 10.27], [2.36, 3.8, 3.28], [10.38, 8.38, 6.27]]}}, "density": {"method": "The volume that VASP's r²SCAN+rVV10 gave after the learned potential's quench.", "known_error": "It was 4% from the measured density (root mean square) in 45 oxide glasses and dense films.", "g_per_cm3": 5.28}, "thermal_conductivity": {"method": "Calculated by the harmonic theory of Allen and Feldman, in r²SCAN+rVV10 without spin, by our plane-wave PAW DFT code. That relaxed the cell's atoms again at its volume, to 0.003 eV/Å, and found its force constants by perturbation theory, at 500 eV and Γ. They were interpolated to 4×4×4 wavevectors, with the long-ranged forces of the Born charges. A mode's diffusivity sums its couplings to the others by the heat flux, and we gave that sum's delta function a Gaussian's standard deviation of 0.96 meV, which is four spacings of the lower half of the modes. The modes have Bose–Einstein statistics, and the structure is frozen at every temperature. Anharmonicity, the long free paths of sound waves, any electrons' heat and a film's interfaces are left out.", "known_error": "It usually reads low, and it failed its check on films. For about 55 bulk oxide glasses at room temperature, it gave a median 0.8 of the measured value, and 0.65 to 1.1 for eight in ten. About a quarter of those were measured as diffusivities, which we multiplied by our own heat capacities. For 19 oxide and nitride films the median was 0.8 too, but that range was 0.5 to 1.6, and it predicted the changes between one laboratory's films no better than assuming none. In–Zn and In–Ga–Zn oxides read 0.45 to 0.75, and no oxide of Hf or Zr could be checked. Other temperatures are nearly unchecked, and the cold values can be much lower still, as Si₃N₄'s was at 100 K.", "at_300_k_w_per_m_k": 0.788, "along_x_y_and_z_at_300_k_w_per_m_k": [0.782, 0.844, 0.737], "by_temperature_w_per_m_k": {"100 K": 0.476, "150 K": 0.609, "200 K": 0.693, "250 K": 0.749, "300 K": 0.788, "400 K": 0.835, "500 K": 0.86, "600 K": 0.875}}, "dielectric_response": {"method": "Perturbation theory in r²SCAN+rVV10 by our DFT code, on a shifted 2×2×2 mesh, with the ions' part from the harmonic modes at Γ. One soft mode can dominate that part in a cell.", "known_error": "These weren't themselves checked against measurements. In 356 oxide cells both constants were a median 2% above those of a method in VASP, whose static constant erred by about 25% against measured oxides. That one was 1.6 to 1.8 times too high for five of nine films with much La or Zr, and only 0.4 to 0.6 of the four highest measured constants, those of Nb₂O₅, SrTa₂O₆, LaLuO₃ and a bismuth borate.", "electronic_dielectric_constant": 3.8, "static_dielectric_constant": 10.8, "mean_born_charges_e": {"Ga": 2.85, "Ge": 3.35, "O": -1.97, "Zn": 2.12}}, "run_times": ["r²SCAN+rVV10 relaxation, perturbation theory with a field and Allen–Feldman sums in our DFT code (101 atoms): 634 s on 16 vCPUs (AMD EPYC)."]}